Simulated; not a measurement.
{"formula": "Li2ZrF6", "space_group": "P-31m", "property": "relaxed structure and ground state", "method": {"name": "r²SCANh", "program": "dft", "in_general": "The crystal is relaxed with density functional theory in a plane-wave PAW code, using r²SCANh, a hybrid of r²SCAN with a tenth of exact exchange, with spin. DFT starts from a learned potential's guess (PET-MAD or PET-OMat) where that lies near the starting structure, and from the starting structure too where the guess goes far. A few collinear magnetic orders are tried wherever a moment survives, and the relaxation keeps the starting symmetry unless such an order lowers it. All this is at 0 K, for perfectly ordered crystals, without zero-point energy, spin–orbit coupling, a Hubbard U or long-range dispersion forces. Here r²SCAN relaxes each crystal first and searches its magnetic orders. r²SCANh then relaxes it again on a coarser k-mesh, and its energy is corrected to the usual mesh by the change that r²SCAN shows between the two. That leaves an error of about 2 meV per atom in an insulator, and up to 20 in a metal. Where both functionals give a crystal no moments and a gap of over 0.15 eV, and r²SCAN shows that the coarser mesh displaces its structure, that is corrected in the same way."}, "values": {"volume_Å3_per_atom": 10.87, "density_g_per_cm3": 3.72, "formation_energy_eV_per_atom": -3.73, "band_gap_eV": 8.67, "least_direct_gap_eV": 8.75, "magnetic_order": "none"}, "structure": {"cell": {"a": 4.939, "c": 4.632}, "sites": [["Li", "2c", "1/3", "2/3", 0], ["Zr", "1b", 0, 0, 0.5], ["F", "6k", 0.3303, 0, 0.243]], "relaxed_in": "r²SCANh", "starting_structure": "a measured one from the Crystallography Open Database", "before_relaxation": {"space_group": "P-31m", "cell": {"a": 4.973, "c": 4.658}, "sites": [["Li", "2c", "1/3", "2/3", 0], ["Zr", "1b", 0, 0, 0.5], ["F", "6k", 0.3276, 0, 0.245]]}}, "measured": ["Measured at an unlisted temperature: a = 4.973 Å and c = 4.658 Å (Brunton, Acta Crystallographica B 29, 2294, 1973; COD 2106851). The relaxed volume is 1.9% smaller. In the measured cell, the relaxed fractional coordinates put every atom within 0.02 Å of its measured place."], "notes_on_the_results": {"notes": ["Relaxed Li₂ZrF₆: space group P-31m, 9 atoms in the primitive cell, 10.87 Å³ per atom, 3.72 g/cm³", "Neighbours: Li has 6 F at 2.00 Å [LiF₆ octahedron]. Zr has 6 F at 2.02 Å [ZrF₆ octahedron]. F has 2 Li at 2.00 Å and 1 Zr at 2.02 Å. The shortest Li–Li distance is 2.85 Å and Li–Zr 3.67 Å.", "Formation energy: −3.730 eV per atom, from bcc Li (space group Im-3m), ω-Zr (space group P6/mmm; r²SCANh puts this form 13 meV per atom lower than hcp Zr) and F₂ molecules.", "Magnetism: no moments.", "r²SCAN had relaxed the crystal to 10.95 Å³ per atom.", "Band gap (r²SCANh): 8.67 eV, indirect, from Γ to M. The least direct gap is 8.75 eV, at a point near k = (0.44, 0, 0). On this structure r²SCAN's gap is 7.55 eV, and its least direct gap is 7.63 eV. Here k is in the reciprocal axes of the conventional cell."]}, "run_times": {"this_calculation": ["r²SCAN single point, 4 runs (9 atoms): from 3 s (4×4×4 k-mesh) to 5 s (8×8×8 k-mesh) on 4 vCPUs (AMD EPYC), summing to 17 s.", "r²SCAN relaxation (9 atoms, 5×5×5 k-mesh, 5 steps): 5 s on 4 vCPUs (AMD EPYC).", "r²SCANh relaxation (9 atoms, 4×4×4 k-mesh, 6 steps): 14 s on 16 vCPUs (Intel Xeon).", "r²SCAN single point with band energies, 3 runs (9 atoms, 5×5×5 k-mesh): from 3 s (bands at 21 k-points) to 5 s (bands at 106 k-points) on 4 vCPUs (AMD EPYC), summing to 12 s.", "r²SCANh single point with band energies (9 atoms, 4×4×4 k-mesh, bands at 3 k-points): 6 s on 16 vCPUs (AMD EPYC).", "Together these used 7.6 vCPU-minutes."]}}